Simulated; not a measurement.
{"formula": "Li2RuBr6", "space_group": "P-31m", "property": "band gap", "method": {"name": "HSE06, without phonons or spin–orbit coupling", "program": "dft", "known_error": "In our one test on a magnet of a 4d or 5d metal HSE06's gap was about 2 eV wider than the measured one, and in 44 magnetic insulators of 3d metals it missed by 0.7 eV on average."}, "notes": ["Whether the gap is direct is judged in the zone of the magnetic cell, which is twice as large as the crystal's primitive cell and folds its bands.", "The remaining notes are on the crystal's structure and ground state.", "r²SCAN+rVV10 can choose the wrong magnetic order, or give one to a crystal that really has none."], "caution": "The crystal's structure or ground state is in some doubt; see the notes after the results.", "values": {"band_gap_eV": 1.5, "gap_type": "direct", "least_direct_gap_eV": 1.5}, "structure": {"cell": {"a": 6.502, "c": 6.132}, "sites": [["Li", "2c", "1/3", "2/3", 0], ["Ru", "1a", 0, 0, 0], ["Br", "6k", 0.3124, 0, 0.237]], "relaxed_in": "r²SCAN+rVV10", "starting_structure": "a calculated one, made by putting other elements into a structure from the Materials Project or the Crystallography Open Database and relaxing it with the learned potential PET-OMat"}, "ground_state": {"method": "r²SCAN+rVV10", "program": "dft", "energy_above_hull_meV_per_atom": 0, "band_gap_eV": 0.24, "magnetic_order": "antiferromagnetic"}, "notes_on_the_results": {"notes": ["The remaining notes are on the crystal's structure and ground state.", "In its magnetic order, a distortion strains the crystal by up to 0.5% and shifts atoms by up to 0.01 Å, which is averaged out in the structure that is given.", "The ground state leaves out spin–orbit coupling, which is strong on Ru, and can change or remove the moments, and with them the order and any gap."]}, "run_times": {"this_property": ["HSE06 single point with band energies (18 atoms, 18 k-points, bands at 4 k-points, spin-polarised): 2.4 min on 16 vCPUs (Intel Xeon)."]}}